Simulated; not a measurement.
{"title": "Diffusion of Ta through Os, by vacancies", "series": ["Guests in Os, on the host's site", "Ta in elemental metals, on the host's site"], "method": "Plane-wave PAW DFT in our DFT code, in a neutral periodic cell of the ideal crystal, of fixed size, at 0 K, with no zero-point energy or spin–orbit coupling. The learned potential PET-OMat-S 1.0 proposed starting structures, and gives none of the values. r²SCAN relaxed them with quicker settings: a 3×3×2 k-mesh, a smearing of 0.2 eV, coarser grids, larger cores for a host's late metals, and plane waves that fade out around 390 eV. r²SCAN's energies are single points at those structures, on a 6×6×5 mesh (interpolated from a coarser one) with that cutoff at 570 eV and a search for lower electronic and magnetic states, and are extrapolated from a smearing of 0.1 eV to none. PBEsol, RPBE and optB86b-vdW gave single points on the coarse mesh, with spin only where r²SCAN has moments and with those structures stretched to each one's own lattice, and take r²SCAN's correction for the mesh. Tantalum has 13 valence electrons.", "search": "The potential found 7 forms and tried 32 paths between them. r²SCAN then made 8 relaxations, screened the saddles that could matter by single points, and made 12 climbing-image elastic bands, from bent starts. No saddle's vibrations were calculated. The search allows one vacancy, within 4.9 Å of the guest, and at most one host atom on a wrong site, so it leaves out clusters of vacancies. This is diffusion through the perfect lattice, while in a real film grain boundaries are often much faster.", "definitions": "The migration barrier is the highest saddle of the lowest path found on which the guest can travel without end, over the defect's lowest form. The pair has to travel as a whole, so the vacancy must also get round the guest, or leave it and come back. A binding energy is positive where the two attract. The activation energies are the highest saddle over the lone guest on its site, with and without the cost of making the vacancy, and hold at low temperature while few guests are paired. But where a vacancy costs less than the binding energy, most guests on these sites are paired in equilibrium, so the one with equilibrium vacancies counts from the pair, and equals the migration barrier. Clusters aren't allowed for. A guest that prefers another sort of site has to pay that difference too. A removed host atom joins the host. A relaxation volume is by how much the defect would swell the crystal at a fixed shape (which the bulk modulus also assumes), and directions are on the conventional cell's three axes.", "known_errors": "Against measurements, the main method's activation energies were 7% off on average (0.23 eV, and at worst 32% too low, for Pt in Pt) for self-diffusion in 9 metals, and 6% off on average (0.22 eV, and at worst 17% too high, for Al in Zr) for 14 solutes in Ni, W, Ti and Zr. Differences between guests in one host were off by 0.28 eV, which is 74% of their mean size, and 10 of the 11 over 0.3 eV had the right sign. That misses our mark for the differences. The barrier wasn't checked apart from the other terms. In tests, a final mesh 1.6 times as dense moved 9 barriers by 0.01 eV on average (0.4% of their size, and 0.03 eV at most), and 21 vacancies' formation energies by 0.03 eV on average (1.4% of their size, and 0.13 eV at most). Cells of twice the size moved 14 barriers by 0.09 eV on average (3.0% of their size, and 0.39 eV at most), and 12 vacancies' formation energies by 0.07 eV on average (2.3% of their size, and 0.29 eV at most). VASP in our DFT code's place moved 7 barriers by 0.01 eV on average (0.3% of their size, and 0.02 eV at most), and 4 vacancies' formation energies by 0.01 eV on average (0.3% of their size, and 0.02 eV at most). The search can miss a lower path or form. Of 53 routes that a test searched again, twice as hard and with other potentials, 4 ended with a saddle or a resting form over 0.1 eV lower, and 2 with one that much higher, by up to 23% of the barrier. Binding energies are less sure in proportion. The denser mesh moved 7 of them by 0.03 eV on average (9% of their size, and 0.06 eV at most), and the larger cells moved 10 by 0.04 eV (10%, and 0.14 eV at most).", "host": {"name": "Os", "structure": "hexagonal close-packed", "space_group": "P6_3/mmc (194)", "r²SCAN lattice constants, Å": [2.738, 2.738, 4.318], "r²SCAN bulk modulus, GPa": 427, "supercell": "96 sites, at least 10.95 Å from their images"}, "values": {"migration barrier, eV": {"r²SCAN": 3.22, "PBEsol": 3.25, "RPBE": 2.99, "optB86b-vdW": 3.08}, "vacancy's formation energy, eV": {"r²SCAN": 3.27, "PBEsol": 3.48, "RPBE": 3.08, "optB86b-vdW": 3.31}, "activation energy with equilibrium vacancies, eV": {"r²SCAN": 6.32, "PBEsol": 6.56, "RPBE": 5.91, "optB86b-vdW": 6.25}, "binding energy of the lowest pair, eV": {"r²SCAN": 0.18, "PBEsol": 0.17, "RPBE": 0.15, "optB86b-vdW": 0.14}, "activation energy at a fixed concentration of vacancies, eV": {"r²SCAN": 3.05, "PBEsol": 3.08, "RPBE": 2.83, "optB86b-vdW": 2.95}, "r²SCAN binding energy of a pair 4.71 Å apart, partly with the quicker settings, eV": -0.04, "the path's highest hop that moves the guest": {"in which": "the guest moves 2.51 Å", "its top over the lowest pair, eV": {"r²SCAN": 2.24, "PBEsol": 2.25, "RPBE": 2.09, "optB86b-vdW": 2.21}}, "directions": "That barrier is for travel within the (0 0 1) plane or any equivalent. A vacancy that goes further than 4.9 Å from the guest wasn't tried, and might open more directions at that barrier.", "migration barrier in all three dimensions (an upper bound), eV": {"r²SCAN": 3.35, "PBEsol": 3.39, "RPBE": 3.12, "optB86b-vdW": 3.2}, "agreement": "r²SCAN, PBEsol, RPBE and optB86b-vdW put the migration barrier from 2.99 to 3.25 eV, a spread of 8% of r²SCAN's value."}, "rates": {"about": "Each is log₁₀ of a rate in s⁻¹, as ν exp(−E/kT) with that functional's energy. ν is 3.3 THz, the frequency in a sine-shaped well of the limiting hop's r²SCAN height, length and mass. That leaves out the entropy and the number of equivalent hops, which can add two or more decades, and an error of 0.1 eV is 0.75 decades at 400 °C.", "one pair's passages over the highest saddle": {"100 °C": {"r²SCAN": -31.0, "PBEsol": -31.4, "RPBE": -27.8, "optB86b-vdW": -29.1}, "400 °C": {"r²SCAN": -11.6, "PBEsol": -11.8, "RPBE": -9.8, "optB86b-vdW": -10.6}, "800 °C": {"r²SCAN": -2.6, "PBEsol": -2.8, "RPBE": -1.5, "optB86b-vdW": -2.0}}, "one guest atom's, with equilibrium vacancies": {"100 °C": {"r²SCAN": -72.8, "PBEsol": -76.1, "RPBE": -67.3, "optB86b-vdW": -71.9}, "400 °C": {"r²SCAN": -34.8, "PBEsol": -36.6, "RPBE": -31.7, "optB86b-vdW": -34.3}, "800 °C": {"r²SCAN": -17.2, "PBEsol": -18.3, "RPBE": -15.2, "optB86b-vdW": -16.8}}}, "the lowest form, in r²SCAN": {"form": "The guest is on a site of Os, 0.12 Å from its centre. Empty site: Os (2.6 Å from the guest).", "guest's nearest atoms' distances, Å": {"Os": [2.67, 2.67, 2.7, 2.7, 2.76, 2.77, 2.77, 2.77, 2.77, 2.82, 2.82]}, "guest's Bader charge, e": 1.54, "guest's Bader volume, Å³": 11.9, "guest's moment, μB": 0.0, "relaxation volume, Å³": -0.8, "atoms around the guest (x y z from it, Å)": "Os -1.46 -0.76 2.10; Os -0.07 1.65 2.10; Os 1.33 -2.35 -0.11; Os 2.70 0.02 -0.11; Os 1.33 -0.77 -2.29; Os -1.43 -2.37 -0.08; Os 1.34 2.42 -0.08; Os -1.42 -0.76 -2.25; Os -0.05 1.61 -2.25; Os -2.82 0.04 -0.10; Os -1.44 2.42 -0.10"}, "the highest saddle, in r²SCAN": {"on a hop in which": "an atom of Os moves 2.69 Å", "that atom's nearest atoms' distances, Å": {"Os": [2.42, 2.46, 2.47, 2.56, 2.84, 2.84, 2.86, 2.86]}, "guest's nearest atoms' distances, Å": {"Os": [2.68, 2.68, 2.71, 2.73, 2.73, 2.75, 2.75, 2.75, 2.8, 2.84, 2.85]}, "guest's Bader charge, e": 1.52, "guest's Bader volume, Å³": 11.9, "guest's moment, μB": 0.0, "relaxation volume, Å³": 2.5, "atoms around the guest (x y z from it, Å)": "Os 1.27 -0.80 2.21; Os 1.28 -0.80 -2.21; Os 1.24 -2.41 0.00; Os -0.13 1.63 2.18; Os -0.13 1.63 -2.18; Os 1.23 2.46 0.00; Os -1.50 -0.76 2.18; Os -1.50 -0.76 -2.18; Os -1.50 -2.36 0.00; Os -2.84 0.03 0.00; Os -1.53 2.40 0.00"}, "path": {"about": "Energies here are r²SCAN's with the quicker settings, over form A, which is the lowest with the final ones. These hops can be repeated without end, and each round advances the guest by 2.37 Å along [1 -1 0] on average.", "forms": {"A": {"energy, eV": 0.0, "form": "The guest is on a site of Os, 0.12 Å from its centre. Empty site: Os (2.6 Å from the guest)."}, "B": {"energy, eV": 0.12, "form": "The guest is on a site of Os, 0.12 Å from its centre. Empty site: Os (2.6 Å from the guest)."}, "C": {"energy, eV": 0.25, "form": "The guest is on a site of Os, 0.0 Å from its centre. Empty site: Os (4.7 Å from the guest)."}, "D": {"energy, eV": 0.25, "form": "The guest is on a site of Os, 0.0 Å from its centre. Empty site: Os (4.7 Å from the guest)."}}, "hops": [{"from": "B", "to": "C", "in which": "an atom of Os moves 2.69 Å", "top, eV": 3.28}, {"from": "C", "to": "B", "in which": "an atom of Os moves 2.69 Å", "top, eV": 3.28}, {"from": "B", "to": "D", "in which": "an atom of Os moves 2.7 Å", "top, eV": 3.23}, {"from": "D", "to": "B", "in which": "an atom of Os moves 2.7 Å", "top, eV": 3.23}, {"from": "B", "to": "B", "in which": "the guest moves 2.51 Å", "top, eV": 2.31}]}, "run_times": ["r²SCAN relaxation of the perfect supercell, in our DFT code (96 atoms): 90 s on 16 vCPUs (AMD EPYC).", "r²SCAN single points at the full cutoff, on the fine mesh with a search for lower electronic states, and on the coarse mesh, in our DFT code, 2 runs (95 to 96 atoms): 1,422 to 1,762 s each on 16 vCPUs (AMD EPYC).", "single points in PBEsol, RPBE, optB86b-vdW, in our DFT code, 2 runs (95 to 96 atoms): 238 to 382 s each on 8 vCPUs (AMD EPYC).", "relaxations of a reference crystal or molecule in each functional, in our DFT code, 4 runs (1 to 2 atoms): 12 to 24 s each on 8 vCPUs (AMD EPYC).", "a search for forms and paths with the learned potential PET-OMat-S 1.0, which only proposes structures (95 atoms): 150 s on 8 vCPUs (Intel Xeon).", "a stretch of the search for the lowest path, which is many r²SCAN relaxations and elastic bands, in our DFT code (95 atoms): 220 s on one H100.", "r²SCAN single points at the full cutoff, on the fine mesh with a search for lower electronic states, and on the coarse mesh, in our DFT code, 7 runs (95 to 96 atoms): 43 to 87 s each on one H100.", "single points in PBEsol, RPBE, optB86b-vdW, in our DFT code, 2 runs (95 to 96 atoms): 19 to 81 s each on one H100.", "a search for single sites' forms with the learned potential PET-OMat-S 1.0, which only proposes structures, 2 runs (95 to 96 atoms): 40 to 122 s each on 4 vCPUs (AMD EPYC).", "r²SCAN relaxations of one site, in our DFT code, 2 runs (95 to 96 atoms): 135 to 178 s each on 8 vCPUs (AMD EPYC)."]}